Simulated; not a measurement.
{"material": "P6₃mc MoN(10-10) on Pm-3m VIr₃(110)", "family": "joints between two conductors", "design": {"substrate": "VIr3", "film": "MoN", "fit": 1}, "method": "One abrupt interface between two stoichiometric slabs in vacuum, at 0 K, with the film strained to the substrate. Indices are on the axes of each space group's standard setting. Each crystal was relaxed beforehand in r²SCAN+rVV10 in VASP. The learned potential PET-MAD ranked its faces and endings, and with D3 chose the arrangement, and but for magnetic metals and some other magnets set the film's thinning and inner displacements and each slab's far face, which DFT holds as they are. r²SCAN+rVV10 in our DFT code (PAW, 480 eV, dipole correction) relaxed up to 6 Å on each side of the interface, and the same atoms of each slab alone, for up to three pairs of endings. The values are those of the pair with the highest work of separation less the cost of its two cuts, which is the potential's less what the bare slabs gain in DFT.", "check_against_measurements": {"summary": "The works were compared with published values for 30 pairs. The 6 pairs of solid elements, whose values rest on estimated surface energies, were 0.27 J/m² off (root mean square), but the 24 of a metal on a carbide, nitride or boride, mostly measured as liquid drops and then raised by 28% (the median by which the solid metals' calculated surface energies exceed their liquids' measured surface tensions), were 1.3 J/m² too high on average, and their differences hardly beat predicting none (1.15 against 1.26 J/m²). The work functions of 41 faces, nearly all of elements, were 0.31 eV off, and 0.11 eV too low on average. Works between other compounds, and the distance, are unchecked. About a fifth of the library was added after this comparison: most of its magnets, ordered alloys and semimetals, every crystal of over 24 atoms, and those with Pr, Nd or a noble gas.", "properties": {"work of separation": {"bar": "missed, with an error in a change of 1.18 J/m², against a bar of 0.45 and 1.44 for predicting no change", "least_change_taken_as_resolved": "1.45 J/m²"}, "contact potential": {"bar": "missed, with an error in a change of 0.41 eV, against a bar of 0.30 and 0.82 for predicting no change", "least_change_taken_as_resolved": "0.45 eV"}}}, "warnings": ["Nothing tests how far the two crystals would react in time, or whether this interface could be grown. Other faces, endings or oxygen contents can give very different values."], "caution": "Some of these results are doubtful; see the notes after them.", "substrate": {"formula": "VIr3", "space_group": "Pm-3m", "lattice_lengths_A": [3.8, 3.8, 3.8], "face": "(110)", "cells_in_the_ending": 1, "outer_planes_before_relaxing": "VIr, Ir₂ at 1.3 Å, VIr at 2.7 Å", "on_the_relaxed_bare_face": "each element's outermost atom lies at a depth of 0.0 Å for Ir and 0.1 Å for V", "bare_work_function_eV": 4.33}, "film": {"formula": "MoN", "space_group": "P6_3mc", "lattice_lengths_A": [5.733, 5.733, 5.637], "face": "(10-10)", "cells_in_the_ending": 1, "outer_planes_before_relaxing": "N₂, Mo₄ at 0.8 Å, N₂ at 1.7 Å, N₂ at 2.5 Å", "on_the_relaxed_bare_face": "each element's outermost atom lies at a depth of 0.0 Å for N and 0.6 Å for Mo", "note": "The lattice lengths are the unstrained crystal's, and the bare levels the strained film's.", "bare_work_function_eV": 4.85}, "fit": "2 cells of MoN(10-10) on 3 of VIr₃(110), with [0001] along [1-10], in 61.3 Å² and 156 atoms; the film is strained by −0.6% and −4.7% in the plane and +3.7% along its normal", "values": {"work_of_separation_J_per_m2": 4.76, "shortest_distance_across_A": 1.84, "contact_potential_eV": 0.51}, "standard_errors": {"work_of_separation_J_per_m2": 0.06, "contact_potential_eV": 0.2, "shortest_distance_across_A": 0.06}, "definitions": {"work_of_separation_J_per_m2": "The energy to part the interface into two relaxed slabs, with the film still strained.", "shortest_distance_across_A": "The shortest distance between an atom of the substrate and one of the film.", "contact_potential_eV": "The film's work function less the substrate's, on the bare faces that join.", "standard_errors": "Rough allowances for tied endings, a field in a slab, charge in r²SCAN's bands or a semimetal's gap on the k-mesh. They aren't statistical, and leave out the method's own error."}, "search": ["the learned potential PET-MAD, with D3's dispersion, relaxed 32 placings of 4 pairs of endings, and has a work of separation of 5.22 J/m² for this one", "VIr₃ ends, before relaxing and in one cell of its face, in VIr, Ir₂ at 1.3 Å, VIr at 2.7 Å", "MoN ends, before relaxing and in one cell of its face, in N₂, Mo₄ at 0.8 Å, N₂ at 1.7 Å, N₂ at 2.5 Å"], "other_endings": ["in the same DFT with MoN ending in another arrangement of the same planes, which ranks 0.01 J/m² behind: contact potential +0.53 eV and work of separation 4.77 J/m², with a bare work function of 4.86 eV for MoN and N–V nearest across (its joined cell's furthest atom, of Mo, moved 0.46 Å; less sure, for a slab that may have changed form)", "in the same DFT with VIr₃ ending in Ir₂, VIr at 1.3 Å, Ir₂ at 2.7 Å, which ranks 0.14 J/m² behind: contact potential +0.11 eV and work of separation 4.63 J/m², with a bare work function of 4.73 eV for VIr₃ and N–Ir nearest across (its joined cell's furthest atom, of Mo, moved 0.54 Å; less sure, for a slab that may have changed form)", "another pair of endings ties with the first, in this ranking or in the potential's alone, so its values could have come first"], "bonding": "shortest distance across 1.84 Å (N–V, the film's atom first); contacts within 1.17 times their covalent radii and 0.7 Å of both atoms' shortest: N–V 8.2 per nm² at 1.84–2.29 Å, Mo–Ir 19.6 per nm² at 2.57–3.07 Å", "structure": {"cell_A": [[0.0, 5.374, 0.0], [-11.399, 0.0, 0.0], [0.0, 0.0, 40.96]], "symbols": "Ir Ir V Ir Ir Ir V Ir Ir Ir V Ir Ir Ir V Ir Ir Ir V Ir Ir Ir V Ir Ir Ir V Ir Ir Ir V Ir Ir Ir V Ir Ir Ir V Ir Ir Ir V Ir Ir Ir V Ir Ir Ir V Ir Ir Ir V Ir Ir Ir V Ir N N Mo Mo Mo Mo N N N N Mo Mo Mo Mo N N N N Mo Mo Mo Mo N N N N Mo Mo Mo Mo N N N N Mo Mo Mo Mo N N N N Mo Mo Mo Mo N N N N Mo Mo Mo Mo N N N N Mo Mo Mo Mo N N N N Mo Mo Mo Mo N N N N Mo Mo Mo Mo N N N N Mo Mo Mo Mo N N N N Mo Mo Mo Mo N N", "substrate_atoms": 60, "positions_from_the_learned_potential_A": [[-5.7, 4.08, 6.63], [-5.7, 1.3, 6.63], [-7.6, 0.0, 7.76], [-7.6, 2.69, 7.9], [-5.7, 1.35, 9.23], [-5.7, 4.02, 9.24], [-7.6, 2.69, 10.52], [-7.6, 0.0, 10.58], [-5.7, 4.03, 11.9], [-5.7, 1.34, 11.9], [-7.6, 0.0, 13.24], [-7.6, 2.69, 13.24], [-5.7, 1.35, 14.61], [-5.7, 4.03, 14.6], [-7.57, 2.67, 15.87], [-7.6, 0.01, 15.93], [-5.74, 4.0, 17.27], [-5.69, 1.33, 17.39], [-7.82, 5.31, 18.58], [-7.64, 2.65, 18.56], [-1.9, 4.08, 6.63], [-1.9, 1.3, 6.63], [-3.8, 0.0, 7.76], [-3.8, 2.69, 7.9], [-1.9, 1.35, 9.23], [-1.9, 4.02, 9.24], [-3.8, 2.69, 10.52], [-3.8, 0.0, 10.58], [-1.9, 4.03, 11.9], [-1.9, 1.34, 11.9], [-3.8, 0.0, 13.24], [-3.8, 2.69, 13.24], [-1.9, 1.35, 14.61], [-1.9, 4.03, 14.6], [-3.8, 2.68, 16.0], [-3.8, 0.01, 15.86], [-1.85, 3.99, 17.27], [-1.91, 1.33, 17.38], [-3.8, 5.27, 18.36], [-3.8, 2.77, 18.62], [-9.49, 4.08, 6.63], [-9.5, 1.3, 6.63], [-11.4, 0.0, 7.76], [-11.4, 2.69, 7.9], [-9.5, 1.35, 9.23], [-9.5, 4.02, 9.24], [-11.4, 2.69, 10.52], [-11.4, 0.0, 10.58], [-9.5, 4.03, 11.9], [-9.5, 1.34, 11.9], [0.0, 0.0, 13.24], [0.0, 2.69, 13.24], [-9.5, 1.34, 14.58], [-9.5, 4.03, 14.58], [-0.03, 2.67, 15.87], [-0.0, 0.01, 15.93], [-9.51, 3.96, 17.21], [-9.5, 1.38, 17.22], [-11.18, 5.3, 18.6], [-11.37, 2.64, 18.57], [-2.4, 2.81, 34.33], [-10.96, 2.59, 34.31], [-3.69, 1.38, 33.71], [-1.12, 1.4, 33.63], [-0.88, 4.0, 33.49], [-3.93, 4.02, 33.5], [-2.41, 5.35, 32.75], [-10.96, 0.09, 32.74], [-1.0, 2.57, 31.92], [-3.82, 2.46, 31.94], [-10.9, 3.96, 31.22], [-2.48, 3.95, 31.19], [-2.36, 1.25, 30.92], [-11.02, 1.26, 30.91], [-0.98, 5.15, 30.18], [-3.85, 5.22, 30.17], [-10.96, 2.75, 29.41], [-2.42, 2.72, 29.36], [-0.95, 1.3, 28.66], [-3.88, 1.31, 28.67], [-3.89, 4.0, 28.33], [-0.95, 3.98, 28.34], [-10.96, 0.07, 27.58], [-2.42, 0.05, 27.64], [-9.55, 2.53, 26.82], [-0.97, 2.46, 26.82], [-2.35, 3.93, 26.1], [-11.01, 3.94, 26.07], [-10.9, 1.25, 25.75], [-2.46, 1.25, 25.78], [-9.52, 5.16, 25.06], [-0.99, 5.23, 25.05], [-2.4, 2.71, 24.26], [-10.95, 2.77, 24.25], [-3.87, 1.29, 23.49], [-0.94, 1.31, 23.5], [-1.04, 3.99, 23.23], [-3.76, 3.97, 23.19], [-2.38, 0.08, 22.53], [-10.94, 5.35, 22.57], [-1.02, 2.56, 21.69], [-3.83, 2.46, 21.63], [-10.91, 3.93, 20.96], [-2.51, 4.04, 20.9], [-2.27, 1.48, 20.37], [-10.97, 1.3, 20.79], [-0.95, 5.25, 20.15], [-3.84, 0.15, 20.2], [-8.1, 2.81, 34.33], [-5.26, 2.59, 34.31], [-9.39, 1.38, 33.71], [-6.82, 1.4, 33.63], [-6.58, 4.0, 33.49], [-9.63, 4.02, 33.5], [-8.11, 5.35, 32.75], [-5.26, 0.09, 32.74], [-6.7, 2.57, 31.92], [-9.52, 2.46, 31.94], [-5.2, 3.96, 31.22], [-8.18, 3.95, 31.19], [-8.06, 1.25, 30.92], [-5.32, 1.26, 30.91], [-6.68, 5.15, 30.18], [-9.55, 5.22, 30.17], [-5.26, 2.75, 29.41], [-8.12, 2.72, 29.36], [-6.65, 1.3, 28.66], [-9.58, 1.31, 28.67], [-9.59, 4.0, 28.33], [-6.65, 3.98, 28.34], [-5.26, 0.07, 27.58], [-8.12, 0.05, 27.64], [-3.85, 2.53, 26.82], [-6.67, 2.46, 26.82], [-8.05, 3.93, 26.1], [-5.31, 3.94, 26.07], [-5.2, 1.25, 25.75], [-8.16, 1.25, 25.78], [-3.81, 5.15, 25.04], [-6.69, 5.23, 25.06], [-8.1, 2.71, 24.27], [-5.25, 2.77, 24.24], [-9.57, 1.29, 23.53], [-6.62, 1.31, 23.51], [-6.74, 3.98, 23.25], [-9.46, 3.98, 23.26], [-8.11, 0.06, 22.56], [-5.27, 5.32, 22.61], [-6.61, 2.55, 21.7], [-9.52, 2.51, 21.74], [-5.13, 4.04, 20.92], [-8.12, 3.93, 20.96], [-8.08, 1.32, 20.76], [-5.38, 1.52, 20.31], [-6.68, 5.27, 20.16], [-9.52, 5.31, 20.0]], "relaxed_positions_A": [[-5.7, 4.08, 6.63], [-5.7, 1.3, 6.63], [-7.6, 0.0, 7.76], [-7.6, 2.69, 7.9], [-5.7, 1.35, 9.23], [-5.7, 4.02, 9.24], [-7.6, 2.69, 10.52], [-7.6, 0.0, 10.58], [-5.7, 4.03, 11.9], [-5.7, 1.34, 11.9], [-7.6, 0.0, 13.24], [-7.6, 2.69, 13.24], [-5.7, 1.35, 14.6], [-5.7, 4.03, 14.59], [-7.58, 2.67, 15.91], [-7.6, 0.0, 15.93], [-5.73, 4.0, 17.25], [-5.69, 1.33, 17.37], [-7.78, 5.3, 18.57], [-7.61, 2.66, 18.59], [-1.9, 4.08, 6.63], [-1.9, 1.3, 6.63], [-3.8, 0.0, 7.76], [-3.8, 2.69, 7.9], [-1.9, 1.35, 9.23], [-1.9, 4.02, 9.24], [-3.8, 2.69, 10.52], [-3.8, 0.0, 10.58], [-1.9, 4.03, 11.9], [-1.9, 1.34, 11.9], [-3.8, 0.0, 13.24], [-3.8, 2.69, 13.24], [-1.9, 1.35, 14.61], [-1.89, 4.03, 14.59], [-3.79, 2.68, 16.02], [-3.8, 0.0, 15.86], [-1.86, 4.0, 17.26], [-1.92, 1.33, 17.38], [-3.8, 5.32, 18.4], [-3.8, 2.79, 18.63], [-9.49, 4.08, 6.63], [-9.5, 1.3, 6.63], [-11.4, 0.0, 7.76], [-11.4, 2.69, 7.9], [-9.5, 1.35, 9.23], [-9.5, 4.02, 9.24], [-11.4, 2.69, 10.52], [-11.4, 0.0, 10.58], [-9.5, 4.03, 11.9], [-9.5, 1.34, 11.9], [0.0, 0.0, 13.24], [0.0, 2.69, 13.24], [-9.5, 1.34, 14.58], [-9.5, 4.03, 14.59], [-0.02, 2.67, 15.89], [-0.0, 0.0, 15.93], [-9.5, 3.96, 17.22], [-9.5, 1.35, 17.23], [-11.2, 5.28, 18.6], [-11.39, 2.64, 18.59], [-2.38, 2.87, 34.36], [-10.94, 2.64, 34.34], [-3.67, 1.44, 33.74], [-1.1, 1.45, 33.66], [-0.86, 4.05, 33.52], [-3.91, 4.07, 33.53], [-2.39, 5.4, 32.78], [-10.94, 0.14, 32.77], [-0.98, 2.62, 31.95], [-3.81, 2.51, 31.97], [-10.88, 4.02, 31.26], [-2.46, 4.01, 31.23], [-2.34, 1.3, 30.95], [-11.0, 1.31, 30.95], [-0.96, 5.2, 30.21], [-3.83, 5.27, 30.21], [-10.94, 2.8, 29.44], [-2.4, 2.77, 29.39], [-0.93, 1.35, 28.69], [-3.86, 1.36, 28.7], [-3.87, 4.05, 28.36], [-0.93, 4.04, 28.37], [-10.94, 0.12, 27.62], [-2.4, 0.1, 27.67], [-9.53, 2.59, 26.85], [-0.95, 2.51, 26.85], [-2.33, 3.99, 26.14], [-10.99, 3.99, 26.1], [-10.88, 1.3, 25.78], [-2.44, 1.31, 25.82], [-9.5, 5.21, 25.11], [-0.97, 5.27, 25.08], [-2.39, 2.75, 24.28], [-10.94, 2.8, 24.27], [-3.87, 1.32, 23.53], [-0.91, 1.34, 23.57], [-1.05, 4.04, 23.23], [-3.75, 4.02, 23.17], [-2.38, 0.12, 22.55], [-10.93, 5.39, 22.61], [-1.0, 2.57, 21.72], [-3.83, 2.51, 21.64], [-10.94, 4.0, 21.03], [-2.51, 4.07, 20.91], [-2.25, 1.52, 20.35], [-10.92, 1.36, 20.77], [-0.92, 5.31, 20.17], [-3.85, 0.2, 20.22], [-8.08, 2.87, 34.36], [-5.24, 2.64, 34.34], [-9.37, 1.44, 33.74], [-6.8, 1.45, 33.66], [-6.56, 4.05, 33.52], [-9.61, 4.07, 33.53], [-8.09, 5.4, 32.78], [-5.24, 0.14, 32.77], [-6.68, 2.62, 31.95], [-9.51, 2.51, 31.97], [-5.18, 4.02, 31.26], [-8.16, 4.01, 31.23], [-8.04, 1.3, 30.95], [-5.3, 1.31, 30.95], [-6.66, 5.2, 30.21], [-9.53, 5.27, 30.21], [-5.24, 2.8, 29.44], [-8.1, 2.77, 29.39], [-6.63, 1.35, 28.69], [-9.56, 1.36, 28.7], [-9.57, 4.05, 28.36], [-6.63, 4.04, 28.37], [-5.24, 0.12, 27.62], [-8.1, 0.1, 27.67], [-3.83, 2.59, 26.85], [-6.65, 2.51, 26.85], [-8.03, 3.99, 26.14], [-5.29, 3.99, 26.1], [-5.18, 1.3, 25.78], [-8.14, 1.31, 25.82], [-3.8, 5.21, 25.07], [-6.67, 5.27, 25.08], [-8.09, 2.74, 24.3], [-5.24, 2.81, 24.25], [-9.57, 1.33, 23.57], [-6.61, 1.34, 23.56], [-6.74, 4.03, 23.25], [-9.44, 4.03, 23.28], [-8.1, 0.12, 22.58], [-5.26, 5.35, 22.63], [-6.65, 2.57, 21.73], [-9.52, 2.57, 21.78], [-5.15, 4.08, 20.94], [-8.1, 4.0, 21.01], [-8.15, 1.36, 20.74], [-5.42, 1.57, 20.29], [-6.72, 5.33, 20.17], [-9.53, 5.3, 20.03]], "largest_force_eV_per_A": 0.064}, "notes_on_the_results": {"warnings": ["In the joined cell, through much of the slab of MoN, some distances between neighbours have changed by about 0.3 Å beyond any strain, so it may no longer have the structure that is named."]}, "run_times": ["structure search with the learned potential PET-MAD and D3 (156 atoms): 379 s on 16 vCPUs (AMD EPYC).", "r²SCAN+rVV10 relaxation of a slab in our DFT code, 7 runs (60 to 156 atoms): 138 to 837 s each on 16 vCPUs (Intel Xeon).", "r²SCAN+rVV10 single point of a slab in our DFT code, 3 runs (156 atoms): 179 to 319 s each on 60 vCPUs (AMD EPYC, Intel Xeon).", "r²SCAN+rVV10 single point of a slab in our DFT code, 4 runs (60 to 96 atoms): 131 to 237 s each on 16 vCPUs (Intel Xeon)."]}